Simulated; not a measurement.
{"formula": "CdZrF6", "space_group": "Fm-3m", "property": "Bader charges", "method": {"name": "r²SCAN, with Bader's analysis of the density", "program": "our DFT code", "known_error": "In our tests on over 100 crystals, our DFT code's and VASP's mean charges of an element differed by 0.01 e in the median, and by about 0.3 e at most, in perchlorates, where our DFT code's match a calculation with all the electrons."}, "notes": ["A Bader charge is not an oxidation state: in a salt it's usually smaller, and in an alloy it also counts how the atoms share the space.", "Our own script averages the atoms' charges, and gives any maximum of the density on a bond between two like atoms of a non-metal or metalloid to those atoms.", "The remaining notes are on the crystal's structure and ground state.", "The gap of a halide in r²SCAN is typically 25 to 35% too narrow, by our tests."], "values": {"mean_charges_e": {"Cd": 1.59, "Zr": 2.91, "F": -0.75}, "mean_basin_volumes_Å3": {"Cd": 14.5, "Zr": 9.9, "F": 17.2}}, "structure": {"cell": {"a": 8.463}, "sites": [["Cd", "4a", 0, 0, 0], ["Zr", "4b", 0.5, 0.5, 0.5], ["F", "24e", 0.2621, 0, 0]], "relaxed_in": "r²SCAN", "starting_structure": "a calculated one from the Open Quantum Materials Database"}, "ground_state": {"method": "r²SCAN", "program": "our DFT code", "energy_above_hull_meV_per_atom": 37, "magnetic_order": "none"}, "notes_on_the_results": {"notes": ["The basins leave out 16% of the cell, where the density is under 0.001 electrons per bohr³."]}, "run_times": {"this_property": ["Our DFT code, r²SCAN single point with Bader charges (8 atoms, 7×7×7 k-mesh): 6 s on 4 vCPUs (AMD EPYC)."]}}